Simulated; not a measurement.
{"formula": "Cu5ZnAl2", "space_group": "I4_1/amd", "property": "relaxed structure and formation energy", "method": {"name": "r²SCAN", "program": "dft", "known_error": "On alloys and other crystals with few anions or none in our tests, it missed measured formation enthalpies by 0.05 eV per atom and volumes by 1.5% on average. Its competing phases and elements may have used any of our builds. Put on one zero, their energies agreed within 0.13 meV per atom in nine of ten, but about one magnetic run in fifty ended in another state."}, "notes": ["A learned potential took the relaxation's first steps, and DFT finished it. No distortion of lower symmetry was looked for, except any that an order of spins or orbitals brings, so the crystal may be unstable against one.", "The hull is built from a list of measured and predicted phases of these elements, in the same method. Most of those were relaxed by a learned potential and then loosely by DFT, which in a few left the potential's cell as it was.", "In our tests the cohesive energies of 22 transition metals missed by 0.4 eV per atom on average, and a compound carries its elements' errors in proportion.", "The states at the Fermi level are averaged over about 0.1 eV.", "A label such as Cu1 counts that element's sites, in the structure's order.", "The formation energy is relative to fcc Cu, hcp Zn and fcc Al.", "Our list of phases has no other structure of this formula, so none was compared."], "values": {"formation_energy_eV_per_atom": -0.186, "energy_above_hull_meV_per_atom": 23, "cohesive_energy_eV_per_atom": 3.7, "band_gap_eV": 0.0, "states_at_fermi_level_per_eV_per_atom": 0.21, "unenhanced_sommerfeld_coefficient_mJ_per_K2_per_mol_of_atoms": 0.5, "density_g_per_cm3": 7.34, "volume_Å3_per_atom": 12.35, "magnetic_order": "none", "dimensions_of_bonding": 3, "is_polar": false, "nearest_neighbours_Å": {"Cu–Al": 2.51, "Cu–Cu": 2.52, "Cu–Zn": 2.53}, "neighbours": {"Cu1": "8 Cu at 2.52 Å and 6 Al (4 at 2.90 and 2 at 2.93 Å)", "Cu2": "4 Al (2 at 2.51 and 2 at 2.53 Å), 8 Cu (2 at 2.52 and 6 at 2.88 to 2.95 Å) and 2 Zn at 2.53 Å", "Zn": "8 Cu at 2.53 Å and 6 Al (4 at 2.90 and 2 at 2.96 Å)", "Al": "11 Cu (8 at 2.51 to 2.53 and 3 at 2.90 to 2.93 Å) and 3 Zn (2 at 2.90 and 1 at 2.96 Å)"}, "lowest_mixture_of_other_formulas": [{"formula": "Cu9Al4", "space_group": "P-43m", "share_of_atoms": 0.772, "formation_energy_eV_per_atom": -0.23, "structure_is_from": "the Materials Project"}, {"formula": "Cu5Zn8", "space_group": "I-43m", "share_of_atoms": 0.203, "formation_energy_eV_per_atom": -0.126, "structure_is_from": "the Materials Project"}, {"formula": "CuAl", "space_group": "C2/m", "share_of_atoms": 0.025, "formation_energy_eV_per_atom": -0.238, "structure_is_from": "the Materials Project"}], "energy_above_that_mixture_meV_per_atom": 23}, "structure": {"origin_choice": 2, "cell": {"a": 5.791, "c": 11.788}, "sites": [["Cu", "4a", 0, 0.75, 0.125], ["Cu", "16f", 0.2489, 0, 0], ["Zn", "4b", 0, 0.25, 0.375], ["Al", "8e", 0, 0.25, 0.1238]], "relaxed_in": "r²SCAN", "before_relaxation": {"source": "a calculated one from the Open Quantum Materials Database", "space_group": "I4_1/amd", "origin_choice": 2, "cell": {"a": 5.768, "c": 12.128}, "sites": [["Cu", "4a", 0, 0.75, 0.125], ["Cu", "16f", 0.2491, 0, 0], ["Zn", "4b", 0, 0.25, 0.375], ["Al", "8e", 0, 0.25, 0.1239]]}}, "notes_on_the_results": {"notes": ["The relaxed crystal is itself among the listed phases, one from OQMD.", "No lower state came from starting with parallel spins."]}, "run_times": {"relaxation_and_ground_state": ["The learned potential PET-MAD, first guess at the structure, which DFT may not use (16 atoms): 14 s on 4 vCPUs (AMD EPYC).", "r²SCAN single point, 5 runs (16 atoms): from 20 s (75 k-points, spin-polarised) to 36 s (512 k-points) on 4 vCPUs (Intel Xeon), summing to 2.2 min.", "r²SCAN relaxation, 3 runs (16 atoms): from 8 s (200 k-points, 2 steps) to 35 s (512 k-points, 7 steps) on 16 vCPUs (Intel Xeon), summing to 58 s.", "r²SCAN single point with band energies (16 atoms, 245 k-points, bands at 105 k-points): 14 s on 16 vCPUs (Intel Xeon).", "Together these used 29 vCPU-minutes."]}}